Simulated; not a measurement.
{"formula": "Sc4Ru2Cu", "space_group": "R-3m", "property": "Mössbauer parameters", "of": {"nucleus": "99Ru"}, "method": {"name": "r²SCAN", "program": "dft", "known_error": "In our tests its isomer shifts missed 11 measured ones by 0.06 mm/s on average, of a range of 1.9."}, "notes": ["The parameters are for atoms at rest. Velocities are for the γ ray of 89.4 keV. The coupling is eQVzz, for the excited level's tabulated quadrupole moment Q of +231 mb (Stone, IAEA, INDC(NDS)-0833, 2021).", "The isomer shift is against Ru metal, from the density at the nucleus by a straight line that is fitted to the measured shifts of 11 sites. Four of those are complex ions, which we calculated in salts of our own choice. We haven't compared this nucleus's calculated couplings with measured ones."], "structure": {"cell": {"a": 4.528, "c": 21.738}, "sites": [["Sc", "6c", 0, 0, 0.1284], ["Sc", "6c", 0, 0, 0.3794], ["Ru", "6c", 0, 0, 0.2538], ["Cu", "3a", 0, 0, 0]], "relaxed_in": "r²SCAN", "starting_structure": "a calculated one from the Alexandria database"}, "values": {"sites": {"Ru": {"isomer_shift_mm_per_s": 0.29, "quadrupole_coupling_mm_per_s": 0.1, "Vzz_1e21_V_per_m2": 1.28, "asymmetry": 0, "Vzz_axis": "along c (towards a neighbouring Sc)"}}}, "ground_state": {"method": "r²SCAN", "program": "dft", "energy_above_hull_meV_per_atom": 88, "magnetic_order": "none"}, "notes_on_the_results": {"notes": ["By Löwdin's projections, Ru's d orbitals hold 7.74 electrons, and dxy + dx²−y² − (dxz + dyz)/2 − dz² is −0.01, with z along the axis of Vzz. These counts move charge from anions to cations, so they compare only between sites with like neighbours, and to about 0.03 electron. A positive imbalance makes Vzz more positive, but uneven p orbitals, which aren't counted, often outweigh it."]}, "run_times": {"this_property": ["r²SCAN single point with electric field gradients (7 atoms, 2,916 k-points): 13 s on 16 vCPUs (AMD EPYC).", "r²SCAN single point with electric field gradients (7 atoms, 1,372 k-points): 18 s on 4 vCPUs (AMD EPYC).", "r²SCAN single point (7 atoms, 864 k-points): 19 s on 4 vCPUs (AMD EPYC).", "Together these used 5.9 vCPU-minutes."]}}